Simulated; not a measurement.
{"formula": "C10H11F3O2S", "space_group": "P2_1", "property": "Bader charges", "method": {"name": "r²SCAN+rVV10, with Bader's analysis of the density", "program": "our DFT code", "known_error": "In our tests on over 100 crystals, our DFT code's and VASP's mean charges of an element differed by 0.01 e in the median, and by about 0.3 e at most, in perchlorates, where our DFT code's match a calculation with all the electrons."}, "notes": ["Sites are numbered by element in the order of the structure's list, and are given only where an element's atoms differ by 0.05 e or more.", "A Bader charge is not an oxidation state: in a salt it's usually smaller, and in an alloy it also counts how the atoms share the space.", "Our own script averages the atoms' charges, and gives any maximum of the density on a bond between two like atoms of a non-metal or metalloid to those atoms.", "The remaining notes are on the crystal's structure and ground state.", "In a crystal of molecules, the gap in r²SCAN+rVV10 was typically 35 to 45% narrower than by G₀W₀ in our tests."], "structure": {"cell": {"a": 6.172, "b": 8.859, "c": 9.7, "beta": 102.22}, "sites": [["C", "2a", 0.0076, 0, 0.2113], ["C", "2a", 0.1137, 0.9083, 0.3413], ["C", "2a", 0.2503, 0.9765, 0.8048], ["C", "2a", 0.2694, 0.8842, 0.6925], ["C", "2a", 0.3557, 0.4753, 0.2912], ["C", "2a", 0.3767, 0.5645, 0.177], ["C", "2a", 0.3627, 0.8984, 0.3538], ["C", "2a", 0.3992, 0.1709, 0.9893], ["C", "2a", 0.4252, 0.0692, 0.8707], ["C", "2a", 0.4659, 0.8876, 0.6434], ["H", "2a", 0.1038, 0.2596, 0.6274], ["H", "2a", 0.0753, 0.9689, 0.432], ["H", "2a", 0.0973, 0.977, 0.8426], ["H", "2a", 0.1326, 0.812, 0.6433], ["H", "2a", 0.2048, 0.4755, 0.3312], ["H", "2a", 0.2375, 0.6339, 0.126], ["H", "2a", 0.2356, 0.2233, 0.968], ["H", "2a", 0.4019, 0.8453, 0.2604], ["H", "2a", 0.4162, 0.1081, 0.0879], ["H", "2a", 0.4466, 0.0071, 0.3731], ["H", "2a", 0.4752, 0.7596, -0.0073], ["O", "2a", 0.0239, 0.7624, 0.327], ["O", "2a", 0.2667, 0.2725, 0.5082], ["S", "2a", 0.4911, 0.7723, 0.497], ["F", "2a", 0.0444, 0.9375, 0.0916], ["F", "2a", 0.0839, 0.1424, 0.2166], ["F", "2a", 0.2136, 0.5071, 0.8013]], "relaxed_in": "r²SCAN+rVV10", "starting_structure": "a measured one from the Crystallography Open Database"}, "values": {"mean_charges_e": {"C": 0.2, "H": 0.12, "O": -1.26, "S": 1.32, "F": -0.68}, "charges_of_unlike_sites_e": {"C1": 1.84, "C2": 0.62, "C3": -0.02, "C4": -0.04, "C5": -0.01, "C6": -0.03, "C7": -0.15, "C8": -0.01, "C9": 0.0, "C10": -0.23, "H1": 0.64, "H2": 0.08, "H3": 0.06, "H4": 0.08, "H5": 0.1, "H6": 0.06, "H7": 0.04, "H8": 0.08, "H9": 0.04, "H10": 0.09, "H11": 0.03, "O1": -1.18, "O2": -1.35}, "mean_basin_volumes_Å3": {"C": 9.3, "H": 6.0, "O": 17.0, "S": 15.3, "F": 15.4}}, "ground_state": {"method": "r²SCAN+rVV10", "program": "our DFT code", "energy_above_hull_meV_per_atom": 233, "magnetic_order": "none"}, "notes_on_the_results": {"notes": ["The remaining notes are on the crystal's structure and ground state.", "Its volume ends 8% smaller than in the measured structure from which it began. The calculation leaves out thermal and zero-point expansion."]}, "run_times": {"this_property": ["Our DFT code, r²SCAN+rVV10 single point with Bader charges (54 atoms, 72 k-points): 31 s on 16 vCPUs (AMD EPYC)."]}}